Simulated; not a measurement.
{"molecule": "Nb(NtBu)Cl2", "what": "How (tert-butylimido)dichloroniobium ionises, takes up an electron and breaks into ions, in the gas", "formula": "C4H9Cl2NNb", "ligands": {"NtBu": "tert-butylimido"}, "about": "Each species is calculated as one molecule in vacuum, in its lowest form found. Molecules are chosen to fill series, and some have never been made.", "series": ["The ions of M(NtBu)Cl2, in the gas", "The ions of Nb(NtBu)X2, in the gas", "The ions of Nb(NtBu)Clₙ, in the gas", "Ions by the loss of NtBu from M(NtBu)Cl2, in the gas", "Ions by the loss of NtBu from Nb(NtBu)X2, in the gas", "Ions by the loss of NtBu from Nb(NtBu)Clₙ, in the gas", "Ions by the loss of Cl from M(NtBu)Cl2, in the gas", "Ions by the loss of X from Nb(NtBu)X2, in the gas", "Ions by the loss of Cl from Nb(NtBu)Clₙ, in the gas"], "method": {"program": "PySCF 2.15.1, with density fitting. Our own code converges most of its orbitals, by direct minimisation, moves the atoms, and does some of its sums in a faster order.", "structures": "Relaxed in ωB97X-D3(BJ) and def2-TZVP (def2-SVP on C and H past 12 atoms), with core potentials beyond Kr, and with diffuse s and p functions for an anion. Differences of its forces gave the harmonic vibrations. Hirshfeld's charges and spins rest on spherical, spin-restricted Hartree–Fock atoms in their ground configurations, with fractional fillings.", "search": "A neutral's shapes, conformers and spins were searched with the learned potential OrbMol-v2, and then with DFT. Each ion was relaxed in its likely spins, first in def2-SVP, from the neutral's structure, from forms that the potential proposed and, with up to 8 atoms, from stretched and bent ones. It's the lowest form that any start reached, even if its bonds changed. Other isomers weren't searched for, and may lie lower.", "energies": "Differences of single points on those structures, with all electrons and scalar relativity (X2C), in x2c-TZVPPall with diffuse s, p and d functions (on H, x2c-TZVPall with a diffuse s). Each electronic state is the lowest found in ωB97X-D3(BJ), and the other methods start from it. Open shells are unrestricted, and so is a singlet where that was found to lower it. The main method is ωB97M-V, whose VV10 term is added after convergence, and B2GP-PLYP is a double hybrid. Each species has the spin that is lowest in ωB97M-V, unless all three other functionals put another lower. PBE0, and r²SCAN more so, tend to spread a hole or an extra electron too widely, which makes such ions too stable. An anion counts only if it holds its electron, in ωB97M-V and at its own structure, since the energy of one that doesn't depends on the basis.", "shared_terms": "Every method's value includes the same spin–orbit shift, from two-component X2C with Boettger's screening, in a split-valence basis, with 30% exact and 70% non-collinear Slater exchange, whose spin part is scaled where a transition metal's spin would otherwise change. In tests that scaling itself lowered a state by up to 0.14 eV (2% of an ionisation energy), and which states had it isn't recorded. The shift can also miss much of a degenerate level's lowering, which matters most in small radicals of heavy metals. Adiabatic values and thresholds are for 0 K, with the same unscaled zero-point energies. Vertical ones have none. An affinity is positive where the anion lies below the neutral.", "neutrals_whose_search_was_refined_in_PBE0-D3(BJ)_in_dft": ["Nb(NtBu)Cl2", "NbCl2"]}, "checks_against_measurements": ["On 24 measured vertical ionisation energies of transition metals' compounds (d⁰ and d¹⁰ halides and oxides, metallocenes and two carbonyls), ωB97M-V is off by a mean of 0.22 eV (2.3%), which passes the limit of 5% that was set beforehand, as do its trends. It had no case like this one, so this counts as unchecked.", "On 23 measured adiabatic ionisation energies of transition metals' compounds (small oxides, carbonyls, Cp compounds and three monofluorides), ωB97M-V is off by a mean of 0.22 eV (2.9%), which passes the limit of 5% that was set beforehand, as do its trends. It had no case like this one, so this counts as unchecked.", "On 36 measured adiabatic electron affinities of transition metals' compounds (mostly oxides and carbonyls, with only two halides), ωB97M-V is off by a mean of 0.20 eV (9.8%), which passes the limit of 12% that was set beforehand, as do its trends. It had no case like this one, so this counts as unchecked.", "On 14 measured vertical detachment energies (two thirds of them of metal halides' closed-shell anions), ωB97M-V is off by a mean of 0.13 eV (2.7%), but that is too few to judge. It gave no value for 1 more. Its mean signed error is -2.0%, and its largest is 0.22 eV. Its differences between related molecules are 17% off, and 5 of the 5 that are clearly not zero have the right sign. The other methods' mean errors are PBE0-D3(BJ) 11.1% on 14, r²SCAN-D4 15.0% on 14, B2GP-PLYP-D3(BJ) 5.4% on 14, CCSD(T) 1.2% on 14.", "On 16 measured thresholds of dissociative ionisation (of halomethanes, three hydrides and three carbonyls), ωB97M-V is off by a mean of 0.25 eV (2.1%), which passes the limit of 3% that was set beforehand, as do its trends. It had no case like this one, so this counts as unchecked.", "Vertical affinities and the other thresholds have no check of their own."], "check_of_the_search": "120 of these molecules, of up to 25 atoms, were drawn at random and calculated again from other starts, with twice the search. Of 63 main-group ones, 59 kept their ionisation energies and adiabatic affinity within 0.05 eV (about 0.5% of an ionisation energy), and in 1 a value changed by over 0.2 eV or only one search found the ion. Of 57 with a transition metal, 54 kept their ionisation energies and adiabatic affinity within 0.05 eV (about 0.5% of an ionisation energy), and in none a value changed by over 0.2 eV or only one search found the ion.", "check_in_a_second_code": "Psi4 1.11 repeated ωB97M-V's single points for 56 small molecules drawn at random, from its own first guess and with no search for the electronic state. Of 99 adiabatic ionisation energies and affinities, 88 agree within 0.02 eV (about 0.2% of an ionisation energy, or 1% of an affinity), and 9 differ by over 0.1 eV. In 8 of those Psi4's total energies are the higher, as they would be if it stopped in a higher state. The median difference is 0.3 meV. ", "doubts": ["Some of these results are doubtful; see the notes after them."], "ionisation": {"vertical_ionisation_energy": {"eV": {"ωB97M-V": 8.05, "PBE0-D3(BJ)": 7.98, "r²SCAN-D4": 7.92, "B2GP-PLYP-D3(BJ)": 7.86}, "agreement": "They agree on its sign, and span 0.19 eV (2% of ωB97M-V's).", "of_which_eV": {"spin–orbit": 0.0}}, "adiabatic_ionisation_energy": {"eV": {"ωB97M-V": 7.66, "PBE0-D3(BJ)": 7.54, "r²SCAN-D4": 7.48, "B2GP-PLYP-D3(BJ)": 7.42}, "agreement": "They agree on its sign, and span 0.24 eV (3% of ωB97M-V's).", "of_which_eV": {"zero-point": 0.02, "spin–orbit": 0.0}}, "the_ion's_relaxation_from_the_neutral's_structure_in_ωB97M-V_eV": -0.41, "the_orbital_that_is_emptied_in_ωB97M-V": {"percent_on": {"Nb 4d": 72, "Nb 5s": 20, "beyond the free atoms' filled and partly filled shells": 5}, "rms_radius_Å": 1.4, "without_that_electron_it_is_a": "singlet"}}, "attachment": {"vertical_electron_affinity": {"eV": {"ωB97M-V": 1.45, "PBE0-D3(BJ)": 1.32, "r²SCAN-D4": 1.3, "B2GP-PLYP-D3(BJ)": 1.26}, "agreement": "They agree on its sign, and span 0.19 eV (13% of ωB97M-V's).", "of_which_eV": {"spin–orbit": 0.0}}, "adiabatic_electron_affinity": {"eV": {"ωB97M-V": 1.7, "PBE0-D3(BJ)": 1.64, "r²SCAN-D4": 1.57, "B2GP-PLYP-D3(BJ)": 1.48}, "agreement": "They agree on its sign, and span 0.22 eV (13% of ωB97M-V's).", "of_which_eV": {"zero-point": 0.04, "spin–orbit": 0.0}}, "anion's_vertical_detachment_energy": {"eV": {"ωB97M-V": 1.97, "PBE0-D3(BJ)": 1.94, "r²SCAN-D4": 1.82, "B2GP-PLYP-D3(BJ)": 1.77}, "agreement": "They agree on its sign, and span 0.20 eV (10% of ωB97M-V's).", "of_which_eV": {"spin–orbit": 0.0}}, "the_ion's_relaxation_from_the_neutral's_structure_in_ωB97M-V_eV": -0.21, "the_extra_electron's_orbital_in_the_relaxed_anion_in_ωB97M-V": {"percent_on": {"Nb 4d": 84, "Cl 3p": 12, "beyond the free atoms' filled and partly filled shells": 4}, "rms_radius_Å": 1.4, "without_that_electron_it_is_a": "doublet"}}, "breaking": {"a_threshold_is": "The least energy that an electron has to bring, for two parts at rest in their lowest forms. An ion can appear later than that, since no barrier or rate of breaking is calculated, and attachment happens only at the molecule's resonances, which aren't calculated either. A negative threshold means that the step gives out energy. To break a bond into neutrals or an ion pair, an electron usually has to excite the molecule first, which can take several eV more than the energy given. Only the breaks that are listed were calculated, and another, such as one within a ligand or the loss of H2 or HX, may need less.", "breaks": [{"parts": [{"species": "NbCl2", "name": "niobium dichloride", "spins": {"NbCl2": "quartet", "NbCl2⁺": "triplet", "NbCl2⁻": "triplet"}, "in_ωB97M-V_eV": {"adiabatic ionisation energy": 8.03, "adiabatic electron affinity": 1.46}}, {"species": "NtBu", "name": "tert-butylnitrene", "spins": {"NtBu": "triplet", "NtBu⁺": "doublet", "NtBu⁻": "doublet"}, "in_ωB97M-V_eV": {"adiabatic ionisation energy, to NtBu⁺ (rearranged)": 6.0, "adiabatic electron affinity": 0.28}, "notes": ["NtBu⁺ has 1 stretched or broken C–C bond (2.60 Å) and 1 new C–N contact at a bonding distance (1.42 Å)."]}], "thresholds": [{"bond dissociation energy at 0 K": "Nb(NtBu)Cl2 → NbCl2 + NtBu", "eV": {"ωB97M-V": 5.26, "PBE0-D3(BJ)": 5.21, "r²SCAN-D4": 5.29, "B2GP-PLYP-D3(BJ)": 5.74}, "agreement": "They agree on its sign, and span 0.53 eV (10% of ωB97M-V's).", "of_which_eV": {"zero-point": -0.12, "spin–orbit": 0.0}}, {"dissociative ionisation": "e⁻ + Nb(NtBu)Cl2 → NbCl2⁺ + NtBu + 2 e⁻", "eV": {"ωB97M-V": 13.28, "PBE0-D3(BJ)": 13.26, "r²SCAN-D4": 13.29, "B2GP-PLYP-D3(BJ)": 13.77}, "agreement": "They agree on its sign, and span 0.51 eV (4% of ωB97M-V's).", "of_which_eV": {"zero-point": -0.1, "spin–orbit": 0.0}, "dissociation_energy_of_Nb(NtBu)Cl2⁺_into_these_in_ωB97M-V_eV": 5.63}, {"dissociative ionisation": "e⁻ + Nb(NtBu)Cl2 → NbCl2 + NtBu⁺ (rearranged) + 2 e⁻", "eV": {"ωB97M-V": 11.26, "PBE0-D3(BJ)": 11.14, "r²SCAN-D4": 11.19, "B2GP-PLYP-D3(BJ)": 11.75}, "agreement": "They agree on its sign, and span 0.61 eV (5% of ωB97M-V's).", "of_which_eV": {"zero-point": -0.12, "spin–orbit": 0.0}, "dissociation_energy_of_Nb(NtBu)Cl2⁺_into_these_in_ωB97M-V_eV": 3.6}, {"dissociative attachment": "e⁻ + Nb(NtBu)Cl2 → NbCl2⁻ + NtBu", "eV": {"ωB97M-V": 3.79, "PBE0-D3(BJ)": 4.13, "r²SCAN-D4": 4.36, "B2GP-PLYP-D3(BJ)": 4.44}, "agreement": "They agree on its sign, and span 0.65 eV (17% of ωB97M-V's).", "of_which_eV": {"zero-point": -0.12, "spin–orbit": -0.02}, "dissociation_energy_of_Nb(NtBu)Cl2⁻_into_these_in_ωB97M-V_eV": 5.49}, {"dissociative attachment": "e⁻ + Nb(NtBu)Cl2 → NbCl2 + NtBu⁻", "eV": {"ωB97M-V": 4.98, "PBE0-D3(BJ)": 5.01, "r²SCAN-D4": 5.0, "B2GP-PLYP-D3(BJ)": 5.5}, "agreement": "They agree on its sign, and span 0.52 eV (10% of ωB97M-V's).", "of_which_eV": {"zero-point": -0.2, "spin–orbit": 0.0}, "dissociation_energy_of_Nb(NtBu)Cl2⁻_into_these_in_ωB97M-V_eV": 6.68}, {"ion pair": "e⁻ + Nb(NtBu)Cl2 → NbCl2⁻ + NtBu⁺ (rearranged) + e⁻", "eV": {"ωB97M-V": 9.8, "PBE0-D3(BJ)": 10.06, "r²SCAN-D4": 10.26, "B2GP-PLYP-D3(BJ)": 10.44}, "agreement": "They agree on its sign, and span 0.64 eV (7% of ωB97M-V's).", "of_which_eV": {"zero-point": -0.12, "spin–orbit": -0.02}}]}, {"parts": [{"species": "Nb(NtBu)Cl", "name": "(tert-butylimido)chloroniobium", "spins": {"Nb(NtBu)Cl": "triplet", "Nb(NtBu)Cl⁺": "doublet", "Nb(NtBu)Cl⁻": "quartet"}, "in_ωB97M-V_eV": {"adiabatic ionisation energy": 6.82, "adiabatic electron affinity": 1.41}}, {"species": "Cl", "name": "chlorine atom", "spins": {"Cl": "doublet", "Cl⁺": "triplet", "Cl⁻": "singlet"}, "in_ωB97M-V_eV": {"adiabatic ionisation energy": 12.99, "adiabatic electron affinity": 3.59}}], "thresholds": [{"bond dissociation energy at 0 K": "Nb(NtBu)Cl2 → Nb(NtBu)Cl + Cl", "eV": {"ωB97M-V": 4.96, "PBE0-D3(BJ)": 4.89, "r²SCAN-D4": 4.98, "B2GP-PLYP-D3(BJ)": 5.03}, "agreement": "They agree on its sign, and span 0.14 eV (3% of ωB97M-V's).", "of_which_eV": {"zero-point": -0.04, "spin–orbit": -0.04}}, {"dissociative ionisation": "e⁻ + Nb(NtBu)Cl2 → Nb(NtBu)Cl⁺ + Cl + 2 e⁻", "eV": {"ωB97M-V": 11.78, "PBE0-D3(BJ)": 11.69, "r²SCAN-D4": 11.76, "B2GP-PLYP-D3(BJ)": 11.72}, "agreement": "They agree on its sign, and span 0.09 eV (1% of ωB97M-V's).", "of_which_eV": {"zero-point": -0.03, "spin–orbit": -0.04}, "dissociation_energy_of_Nb(NtBu)Cl2⁺_into_these_in_ωB97M-V_eV": 4.12}, {"dissociative ionisation": "e⁻ + Nb(NtBu)Cl2 → Nb(NtBu)Cl + Cl⁺ + 2 e⁻", "eV": {"ωB97M-V": 17.95, "PBE0-D3(BJ)": 17.87, "r²SCAN-D4": 18.01, "B2GP-PLYP-D3(BJ)": 17.92}, "agreement": "They agree on its sign, and span 0.14 eV (1% of ωB97M-V's).", "of_which_eV": {"zero-point": -0.04, "spin–orbit": -0.02}, "dissociation_energy_of_Nb(NtBu)Cl2⁺_into_these_in_ωB97M-V_eV": 10.29}, {"dissociative attachment": "e⁻ + Nb(NtBu)Cl2 → Nb(NtBu)Cl⁻ + Cl", "eV": {"ωB97M-V": 3.55, "PBE0-D3(BJ)": 3.46, "r²SCAN-D4": 3.56, "B2GP-PLYP-D3(BJ)": 3.73}, "agreement": "They agree on its sign, and span 0.27 eV (8% of ωB97M-V's).", "of_which_eV": {"zero-point": -0.08, "spin–orbit": -0.04}, "dissociation_energy_of_Nb(NtBu)Cl2⁻_into_these_in_ωB97M-V_eV": 5.24}, {"dissociative attachment": "e⁻ + Nb(NtBu)Cl2 → Nb(NtBu)Cl + Cl⁻", "eV": {"ωB97M-V": 1.37, "PBE0-D3(BJ)": 1.38, "r²SCAN-D4": 1.41, "B2GP-PLYP-D3(BJ)": 1.52}, "agreement": "They agree on its sign, and span 0.15 eV (11% of ωB97M-V's).", "of_which_eV": {"zero-point": -0.04, "spin–orbit": 0.0}, "dissociation_energy_of_Nb(NtBu)Cl2⁻_into_these_in_ωB97M-V_eV": 3.07}, {"ion pair": "e⁻ + Nb(NtBu)Cl2 → Nb(NtBu)Cl⁺ + Cl⁻ + e⁻", "eV": {"ωB97M-V": 8.19, "PBE0-D3(BJ)": 8.17, "r²SCAN-D4": 8.19, "B2GP-PLYP-D3(BJ)": 8.21}, "agreement": "They agree on its sign, and span 0.04 eV (0% of ωB97M-V's).", "of_which_eV": {"zero-point": -0.03, "spin–orbit": 0.0}}]}], "notes": ["In ωB97M-V the lowest dissociative ionisation here is e⁻ + Nb(NtBu)Cl2 → NbCl2 + NtBu⁺ (rearranged) + 2 e⁻, at 11.26 eV. Another is lower in B2GP-PLYP-D3(BJ).", "Of the thresholds given, the lowest whose ion keeps its own bonds is e⁻ + Nb(NtBu)Cl2 → Nb(NtBu)Cl⁺ + Cl + 2 e⁻, at 11.78 eV.", "In ωB97M-V the lowest dissociative attachment here is e⁻ + Nb(NtBu)Cl2 → Nb(NtBu)Cl + Cl⁻, at 1.37 eV. It's the lowest in the other methods too."]}, "structures": [{"species": "Nb(NtBu)Cl2", "spin": "doublet", "⟨S²⟩_in_ωB97M-V": 0.76, "in_ωB97X-D3(BJ)": {"parts": [{"part": "Nb", "count": 1, "Hirshfeld_charge_e": 0.67, "Hirshfeld_spin": 0.99}, {"part": "NtBu", "count": 1, "distances_Å": {"Nb–N": 1.722}, "Hirshfeld_charge_e": -0.18, "Hirshfeld_spin": -0.02}, {"part": "Cl", "count": 2, "distances_Å": {"Nb–Cl": 2.315}, "Hirshfeld_charge_e": -0.25, "Hirshfeld_spin": 0.01}], "angles_degrees": {"Cl–Nb–Cl": [134], "Cl–Nb–N": [113]}, "zero_point_energy_eV": 3.526, "atoms_Å": "Nb 0.000 0.000 0.000; C 0.758 3.811 -0.459; C -0.556 3.049 -0.678; C -1.649 3.570 0.263; C -1.001 3.147 -2.143; N -0.313 1.652 -0.370; H 0.619 4.880 -0.685; H 1.091 3.715 0.585; H 1.548 3.414 -1.116; H -2.581 3.001 0.122; H -1.855 4.633 0.060; H -1.336 3.467 1.312; H -0.223 2.744 -2.809; H -1.927 2.574 -2.303; H -1.189 4.197 -2.416; Cl 1.130 -1.109 -1.689; Cl -0.665 -0.593 2.137"}}, {"species": "Nb(NtBu)Cl2⁺", "spin": "singlet", "spins_relaxed": ["singlet", "triplet"], "starts_relaxed": {"by the learned potential": 30, "by DFT": 4}, "in_ωB97X-D3(BJ)": {"parts": [{"part": "Nb", "count": 1, "Hirshfeld_charge_e": 1.05}, {"part": "NtBu", "count": 1, "distances_Å": {"Nb–N": 1.689}, "Hirshfeld_charge_e": 0.09}, {"part": "Cl", "count": 2, "distances_Å": {"Nb–Cl": 2.232}, "Hirshfeld_charge_e": -0.07}], "angles_degrees": {"Cl–Nb–Cl": [110], "Cl–Nb–N": [104]}, "zero_point_energy_eV": 3.546, "atoms_Å": "Nb 0.000 0.000 0.000; C 0.911 3.608 0.827; C -0.489 3.061 0.530; C -1.394 3.098 1.766; C -1.132 3.766 -0.670; N -0.326 1.650 0.159; H 0.831 4.668 1.109; H 1.378 3.065 1.663; H 1.563 3.534 -0.056; H -2.382 2.667 1.547; H -1.535 4.143 2.077; H -0.941 2.548 2.604; H -0.490 3.701 -1.561; H -2.120 3.339 -0.900; H -1.270 4.830 -0.426; Cl 2.218 -0.133 0.218; Cl -1.003 -0.920 1.770"}}, {"species": "Nb(NtBu)Cl2⁻", "spin": "triplet", "⟨S²⟩_in_ωB97M-V": 2.01, "spins_relaxed": ["singlet", "triplet"], "electronic_energies_of_other_low_spins_over_this_one_eV": {"singlet": {"ωB97M-V": 0.09, "PBE0-D3(BJ)": 0.17, "r²SCAN-D4": 0.08, "B2GP-PLYP-D3(BJ)": 0.08, "note": "This is a mixture of spins (⟨S²⟩ is 0.57 in ωB97M-V), so the pure singlet's gap may differ much."}}, "starts_relaxed": {"by the learned potential": 52, "by DFT": 4}, "in_ωB97X-D3(BJ)": {"parts": [{"part": "Nb", "count": 1, "Hirshfeld_charge_e": 0.35, "Hirshfeld_spin": 1.87}, {"part": "NtBu", "count": 1, "distances_Å": {"Nb–N": 1.774}, "Hirshfeld_charge_e": -0.5, "Hirshfeld_spin": -0.01}, {"part": "Cl", "count": 2, "distances_Å": {"Nb–Cl": 2.431}, "Hirshfeld_charge_e": -0.42, "Hirshfeld_spin": 0.07}], "angles_degrees": {"Cl–Nb–Cl": [120], "Cl–Nb–N": [120]}, "zero_point_energy_eV": 3.486, "atoms_Å": "Nb 0.000 0.000 0.000; C 0.741 3.883 -0.537; C -0.563 3.081 -0.694; C -1.627 3.631 0.272; C -1.069 3.199 -2.143; N -0.307 1.702 -0.391; H 0.587 4.955 -0.761; H 1.117 3.786 0.493; H 1.510 3.484 -1.217; H -2.557 3.047 0.175; H -1.851 4.694 0.071; H -1.276 3.530 1.311; H -0.315 2.793 -2.837; H -1.992 2.610 -2.265; H -1.278 4.249 -2.416; Cl 1.389 -1.366 -1.454; Cl -0.969 -0.979 2.002"}}], "notes_on_the_results": {"doubts": ["ωB97M-V lies 0.34 eV outside the other functionals' range for e⁻ + Nb(NtBu)Cl2 → NbCl2⁻ + NtBu, so the main value is unsure. In smaller compounds of transition metals where it did so, CCSD(T) usually lay towards the others.", "The singlet of Nb(NtBu)Cl2⁻ lies too close to its triplet to be sure of its spin.", "The methods disagree on the spin of NbCl2⁻: the quintet is lower in PBE0-D3(BJ) and r²SCAN-D4, by up to 0.48 eV. The relaxed NbCl2⁻ is taken as the triplet in every method.", "The methods disagree on the spin of NbCl2⁻: the singlet is lower in r²SCAN-D4, by up to 0.03 eV. The relaxed NbCl2⁻ is taken as the triplet in every method.", "The doublet of Nb(NtBu)Cl⁻ lies too close to its quartet to be sure of its spin.", "In ωB97M-V, Nb(NtBu)Cl2⁻ at the neutral's structure is a mixture of spins (⟨S²⟩ is 0.27, against 0.00 for a pure singlet), and no energy is corrected for that."]}, "run_times": ["ωB97X-D3(BJ) relaxations of a neutral species, with its vibrations, and its single points in four functionals and with spin–orbit coupling, and its ions at that structure, its Hartree–Fock orbitals and its dipole in small fields, in PySCF, 2 runs (16 to 17 atoms): 2,646 to 2,668 s each on 8 vCPUs (AMD EPYC).", "search over the ions' shapes, conformers and spins, with the learned potential OrbMol-v2, 4 runs (3 to 17 atoms): 22 to 147 s each on 4 vCPUs (AMD EPYC).", "ωB97X-D3(BJ) relaxations of a cation, with its vibrations, and its single points in four functionals and with spin–orbit coupling, in PySCF, 2 runs (16 to 17 atoms): 932 to 1,368 s each on 8 vCPUs (AMD EPYC).", "ωB97X-D3(BJ) relaxations of an anion, with its vibrations, and its single points in four functionals and with spin–orbit coupling, in PySCF, 2 runs (16 to 17 atoms): 1,682 to 2,360 s each on 8 vCPUs (AMD EPYC).", "ωB97X-D3(BJ) relaxations of a neutral species, with its vibrations, and its single points in four functionals and with spin–orbit coupling, and its ions at that structure, its Hartree–Fock orbitals and its dipole in small fields, in PySCF, 3 runs (1 to 14 atoms): 20 to 732 s each on 4 vCPUs (AMD EPYC).", "ωB97X-D3(BJ) relaxations of a cation, with its vibrations, and its single points in four functionals and with spin–orbit coupling, in PySCF, 3 runs (1 to 14 atoms): 14 to 588 s each on 4 vCPUs (AMD EPYC).", "ωB97X-D3(BJ) relaxations of an anion, with its vibrations, and its single points in four functionals and with spin–orbit coupling, in PySCF, 3 runs (1 to 14 atoms): 13 to 1,264 s each on 4 vCPUs (AMD EPYC).", "search over shapes, conformers and spins, with the learned potential OrbMol-v2, 2 runs (14 to 16 atoms): 24 to 59 s each on 4 vCPUs (AMD EPYC).", "a repeat of two charges' ωB97M-V single points, for the orbital between them, in PySCF (17 atoms): 362 s on 8 vCPUs (Intel Xeon)."]}